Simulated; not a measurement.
{"material": "Re(0001) on TiSi-ended Ti₅Si₃(0001) (Mn₅Si₃ structure)", "family": "metal films on ceramics with which they would react", "design": {"metal": "Re(0001)", "substrate": "Ti5Si3(0001):TiSi"}, "interface": "Re(0001) on TiSi-ended Ti₅Si₃(0001) (Mn₅Si₃ structure)", "metal_structure": "hcp", "model": "A clean film on a clean face, at 0 K. It is strained to a common cell with at least six of its atoms to a layer, and never to a smaller one or a multiple of that, even where the two lattices match, so it usually meets the face at many different sites. The work of adhesion is the work to part them, or twice the metal's surface energy if that is less. The contact angle follows from it by the Young–Dupré equation.", "method": "r²SCAN+rVV10 with PAW at 450 eV, in the DFT code. The learned potential PET-MAD searched for the face's reconstruction and the film's placing, and DFT relaxed the lowest that it found, with the ceramic's lower half held and the film's outer layers rigid. There is no dipole correction. Each material's crystal and surface energy, and an insulator's band edges, were calculated once beforehand, and aren't among this design's timed runs.", "check_against_measurements": {"summary": "This method failed its check. On 45 pairs that would react, changes in the work of adhesion were 1.3 J/m² from those of liquid drops, mostly read at second hand, where 0.45 was allowed and predicting none gives 0.94. Under half of the large changes had the right sign. The drops' works were divided by 0.78, for temperature. A real drop lies on the products of its reaction, while this film lies on the unreacted crystal. The angle was not scored, and the height and any barrier are unchecked.", "properties": {}}, "warnings": ["This face's ending names its highest atoms, or an ionic crystal's highest cation, which needn't make up its whole outer plane."], "work_of_adhesion_J_per_m2": 5.0, "work_to_part_J_per_m2": 5.0, "work_to_part_before_sides_relax_J_per_m2": 5.76, "work_to_part_by_PET_MAD_J_per_m2": 4.78, "given_back_as_sides_relax_J_per_m2": {"film": 0.67, "ceramic": 0.08}, "contact_angle_degrees": 56, "metal_surface_energy_J_per_m2": 3.21, "ceramic_surface_energy_mean_of_both_faces_J_per_m2": 2.35, "first_layer_above_highest_ceramic_atom_angstrom": 1.98, "first_layer_to_nearest_ceramic_atom": {"Re–Ti": {"least_angstrom": 2.68, "mean_angstrom": 2.68, "film_atoms": 7, "film_atoms_near_the_least": 7, "near_means_within_angstrom": 0.35}, "Re–Si": {"least_angstrom": 2.52, "mean_angstrom": 2.54, "film_atoms": 7, "film_atoms_near_the_least": 7, "near_means_within_angstrom": 0.35}}, "in_the_top_angstrom_of_a_cell_of_the_bare_face": "3 Si and 3 Ti", "area_angstrom2": 47.8, "film_principal_strains": [0.0205, 0.0205], "angle_as_laid_between_film_shortest_in_plane_bond_and_face_shortest_repeat_degrees": 19.1, "k_mesh": [4, 4, 1], "crystals": ["Ti₅Si₃ is indexed in P63/mcm, with a = 7.432 Å, c = 5.100 Å, as DFT relaxed it. It started from the Crystallography Open Database's entry 1541130, which PET-MAD relaxed first."], "structure_relaxed_by_PET_MAD": {"cell_angstrom": [[-3.716, -6.436, 0.0], [7.432, 0.0, 0.0], [0.0, 0.0, 28.567]], "elements": ["Ti", "Ti", "Ti", "Si", "Si", "Si", "Ti", "Ti", "Ti", "Ti", "Ti", "Si", "Si", "Si", "Ti", "Ti", "Ti", "Ti", "Ti", "Si", "Si", "Si", "Ti", "Ti", "Ti", "Ti", "Ti", "Si", "Si", "Si", "Ti", "Ti", "Re", "Re", "Re", "Re", "Re", "Re", "Re", "Re", "Re", "Re", "Re", "Re", "Re", "Re", "Re", "Re", "Re", "Re", "Re", "Re", "Re", "Re", "Re", "Re", "Re", "Re", "Re", "Re"], "positions_angstrom": [[1.835, 0.015, 14.296], [2.79, -4.85, 14.298], [-0.902, -1.591, 14.294], [4.496, 0.058, 14.448], [1.422, -2.572, 14.444], [-2.196, -3.918, 14.445], [3.719, -2.143, 13.43], [0.002, -4.29, 13.177], [5.569, 0.013, 11.894], [0.92, -1.615, 11.892], [-2.775, -4.829, 11.894], [2.931, -0.016, 11.87], [2.264, -3.886, 11.87], [-1.482, -2.529, 11.869], [-0.0, -4.29, 10.59], [3.715, -2.144, 10.621], [1.857, 0.0, 9.332], [2.787, -4.828, 9.332], [-0.929, -1.608, 9.332], [4.517, 0.0, 9.332], [1.457, -2.524, 9.332], [-2.259, -3.912, 9.332], [3.716, -2.145, 8.001], [0.001, -4.291, 8.001], [5.557, 0.0, 6.938], [0.937, -1.623, 6.937], [-2.778, -4.812, 6.937], [-0.793, -6.436, 6.653], [2.255, -3.905, 6.653], [-1.462, -2.532, 6.656], [-0.001, -4.29, 5.5], [3.716, -2.145, 5.5], [1.54, -8.871, 16.484], [-3.17, -7.927, 16.522], [-1.026, -9.765, 16.488], [-6.41, -11.651, 16.522], [-3.718, -10.726, 15.887], [-1.564, -12.594, 16.522], [-0.514, -7.098, 16.488], [-0.0, -8.583, 18.68], [2.647, -7.668, 18.638], [-2.674, -9.536, 18.586], [-0.533, -11.333, 18.638], [-5.271, -10.418, 18.587], [-3.206, -12.227, 18.586], [-2.118, -6.746, 18.638], [1.593, -8.888, 20.842], [-3.185, -7.968, 20.842], [-1.061, -9.807, 20.842], [-6.37, -11.646, 20.842], [-3.716, -10.727, 20.842], [-1.592, -12.566, 20.842], [-0.53, -7.049, 20.842], [0.0, -8.582, 23.068], [2.655, -7.662, 23.068], [-2.654, -9.501, 23.068], [-0.53, -11.34, 23.068], [-5.308, -10.42, 23.068], [-3.185, -12.259, 23.068], [-2.123, -6.743, 23.068]]}, "structure_relaxed_by_DFT": {"cell_angstrom": [[-3.716, -6.436, 0.0], [7.432, 0.0, 0.0], [0.0, 0.0, 28.567]], "elements": ["Ti", "Ti", "Ti", "Si", "Si", "Si", "Ti", "Ti", "Ti", "Ti", "Ti", "Si", "Si", "Si", "Ti", "Ti", "Ti", "Ti", "Ti", "Si", "Si", "Si", "Ti", "Ti", "Ti", "Ti", "Ti", "Si", "Si", "Si", "Ti", "Ti", "Re", "Re", "Re", "Re", "Re", "Re", "Re", "Re", "Re", "Re", "Re", "Re", "Re", "Re", "Re", "Re", "Re", "Re", "Re", "Re", "Re", "Re", "Re", "Re", "Re", "Re", "Re", "Re"], "positions_angstrom": [[1.838, 0.011, 14.277], [2.786, -4.852, 14.277], [-0.909, -1.599, 14.278], [4.492, 0.053, 14.436], [1.422, -2.574, 14.437], [-2.2, -3.919, 14.436], [3.715, -2.147, 13.4], [-0.0, -4.291, 13.155], [5.575, 0.013, 11.878], [0.916, -1.616, 11.879], [-2.776, -4.835, 11.879], [2.94, -0.02, 11.862], [2.263, -3.882, 11.861], [-1.487, -2.536, 11.861], [0.0, -4.291, 10.574], [3.716, -2.146, 10.615], [1.857, 0.0, 9.332], [2.787, -4.828, 9.332], [-0.929, -1.608, 9.332], [4.517, 0.0, 9.332], [1.457, -2.524, 9.332], [-2.259, -3.912, 9.332], [3.716, -2.145, 8.001], [0.001, -4.291, 8.001], [5.557, 0.0, 6.938], [0.937, -1.623, 6.937], [-2.778, -4.812, 6.937], [-0.793, -6.436, 6.653], [2.255, -3.905, 6.653], [-1.462, -2.532, 6.656], [-0.001, -4.29, 5.5], [3.716, -2.145, 5.5], [1.544, -8.884, 16.491], [-3.184, -7.933, 16.531], [-1.035, -9.77, 16.492], [-6.403, -11.663, 16.531], [-3.716, -10.729, 15.845], [-1.563, -12.587, 16.532], [-0.513, -7.092, 16.491], [-0.004, -8.582, 18.635], [2.635, -7.658, 18.615], [-2.682, -9.544, 18.539], [-0.522, -11.331, 18.614], [-5.264, -10.422, 18.54], [-3.212, -12.22, 18.539], [-2.124, -6.76, 18.616], [1.594, -8.888, 20.823], [-3.184, -7.968, 20.823], [-1.06, -9.807, 20.823], [-6.369, -11.646, 20.823], [-3.715, -10.727, 20.823], [-1.591, -12.566, 20.823], [-0.53, -7.049, 20.823], [0.001, -8.581, 23.048], [2.655, -7.662, 23.048], [-2.653, -9.501, 23.048], [-0.53, -11.34, 23.048], [-5.307, -10.42, 23.048], [-3.184, -12.259, 23.048], [-2.122, -6.742, 23.048]]}, "notes_on_the_results": {"warnings": ["The ceramic itself would cleave for less than the work of adhesion, at 4.70 J/m².", "By PET-MAD's energies of known phases, these two would react, by 0.19 eV an atom. This is their contact before any new phase has grown."]}, "run_times": ["search of a film's placings with PET-MAD (60 atoms): 84 s on 16 vCPUs (AMD EPYC).", "r²SCAN+rVV10 relaxation of a slab, 5 runs (28 to 60 atoms): 58 to 389 s each on 16 vCPUs (Intel Xeon)."]}